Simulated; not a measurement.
{"formula": "Ba2In2Bi2P", "space_group": "C2/m", "property": "relaxed structure and formation energy", "method": {"name": "r²SCAN+rVV10", "program": "dft"}, "notes": ["A learned potential took the relaxation's first steps, and DFT finished it. No distortion of lower symmetry was looked for, except any that an order of spins or orbitals brings, so the crystal may be unstable against one.", "The values with spin–orbit coupling rest on a further run, with no atom moved. All the others leave it out.", "The hull is built from a list of measured and predicted phases of these elements, in the same method. Most of those were relaxed by a learned potential and then loosely by DFT, which in a few left the potential's cell as it was.", "Without spin–orbit coupling, which lowers free atoms of Tl, Pb, Bi and Po, the cohesive energy is too high.", "The states at the Fermi level are averaged over about 0.1 eV.", "The formation energy is relative to bcc Ba, fcc In, rhombohedral Bi and black P (measured enthalpies usually start from red P or else from white P, which lies higher).", "Our list of phases has no other structure of this formula, so none was compared."], "values": {"formation_energy_eV_per_atom": -0.736, "energy_above_hull_meV_per_atom": 65, "cohesive_energy_eV_per_atom": 3.36, "band_gap_eV": 0.0, "states_at_fermi_level_per_eV_per_atom": 0.26, "unenhanced_sommerfeld_coefficient_mJ_per_K2_per_mol_of_atoms": 0.62, "density_g_per_cm3": 6.92, "volume_Å3_per_atom": 32.66, "magnetic_order": "none", "formation_energy_with_spin_orbit_eV_per_atom": -0.74, "band_gap_with_spin_orbit_eV": 0.0, "states_at_fermi_level_with_spin_orbit_per_eV_per_atom": 0.26, "dimensions_of_bonding": 3, "is_polar": false, "nearest_neighbours_Å": {"In–P": 2.59, "Ba–P": 3.14, "In–Bi": 3.16}, "neighbours": {"Ba": "2 P at 3.14 Å (88° apart), 5 Bi (1 at 3.51, 2 at 3.92 and 2 at 3.95 Å) and 1 In at 3.57 Å", "In": "1 P at 2.59 Å, 2 In at 3.14 Å and 2 Bi at 3.16 Å", "Bi": "2 In at 3.16 Å, 2 Bi at 3.35 Å and 5 Ba (1 at 3.51, 2 at 3.92 and 2 at 3.95 Å)", "P": "2 In at 2.59 Å (180° apart) and 4 Ba at 3.14 Å [PIn₂Ba₄ octahedron]"}, "lowest_mixture_of_other_formulas": [{"formula": "Ba5In2Bi6", "space_group": "Pbam", "share_of_atoms": 0.464, "formation_energy_eV_per_atom": -0.927, "structure_is_by_analogy": true}, {"formula": "BaIn2P2", "space_group": "P2_1/m", "share_of_atoms": 0.357, "formation_energy_eV_per_atom": -0.771, "structure_is_from": "the Materials Project"}, {"formula": "BaIn2Bi2", "space_group": "P2_1/m", "share_of_atoms": 0.179, "formation_energy_eV_per_atom": -0.538, "structure_is_by_analogy": true}], "energy_above_that_mixture_meV_per_atom": 65}, "structure": {"cell": {"a": 13.07, "b": 4.347, "c": 8.596, "beta": 110.59}, "sites": [["Ba", "4i", 0.4966, 0, 0.7342], ["In", "4i", 0.2117, 0, 0.0999], ["Bi", "4i", 0.2108, 0, 0.6163], ["P", "2a", 0, 0, 0]], "relaxed_in": "r²SCAN+rVV10", "before_relaxation": {"source": "a calculated one from the Alexandria database", "space_group": "C2/m", "cell": {"a": 13.293, "b": 4.397, "c": 8.789, "beta": 110.72}, "sites": [["Ba", "4i", 0.497, 0, 0.7392], ["In", "4i", 0.2115, 0, 0.1041], ["Bi", "4i", 0.2111, 0, 0.6105], ["P", "2a", 0, 0, 0]]}}, "notes_on_the_results": {"notes": ["No moments survive from a start with parallel spins."], "on_the_method": {"known_error": "On compounds with a large volume per atom in our tests, it missed measured formation enthalpies by 0.06 eV per atom and volumes by 1.7% on average. Its competing phases and elements may have used any of our builds. Put on one zero, their energies agreed within 0.13 meV per atom in nine of ten, but about one magnetic run in fifty ended in another state."}}, "run_times": {"relaxation_and_ground_state": ["The learned potential PET-MAD, first guess at the structure, which DFT may not use (7 atoms): 9 s on 4 vCPUs (Intel Xeon).", "r²SCAN+rVV10 single point, 2 runs (7 atoms): 16 s (144 k-points, light settings) and 20 s (36 k-points, spin-polarised) on 4 vCPUs (Intel Xeon).", "r²SCAN+rVV10 single point, 2 runs (7 atoms): 10 s (144 k-points, spin-polarised, light settings) and 13 s (432 k-points) on 16 vCPUs (AMD EPYC).", "r²SCAN+rVV10 relaxation (7 atoms, 200 k-points, 6 steps): 30 s on 16 vCPUs (Intel Xeon).", "r²SCAN+rVV10 single point with band energies (7 atoms, 225 k-points, bands at 282 k-points): 33 s on 16 vCPUs (Intel Xeon).", "r²SCAN+rVV10 single point with density of states (7 atoms, 108 k-points, 864-point k-mesh for the density of states): 6 s on 16 vCPUs (Intel Xeon).", "r²SCAN+rVV10+SOC single point with density of states (7 atoms, 108 k-points, 864-point k-mesh for the density of states): 38 s on 16 vCPUs (Intel Xeon).", "Together these used 38 vCPU-minutes."]}}